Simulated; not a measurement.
{"formula": "Sc4IrCu2Al", "space_group": "R-3m", "property": "surface energy and work function", "of": {"face": "(1 0 -1 1)", "termination": "half a plane of Al, with Sc at 0.51 Å beneath it as cut"}, "method": {"name": "r²SCAN on a slab", "program": "dft", "known_error": "In our r²SCAN tests, work functions were 0.2 eV too low on average and up to 0.7 (37 faces of 16 crystals), and five elements' mean surface energies within 21% of measurement; compounds' are untested."}, "notes": ["The surface stress is rough: in our test on one face of a metal, it went from 0.8 to 1.9 N/m with the mesh and the thickness.", "The cut leaves half of one plane on each side, and a face that ends in a whole plane can have very different values.", "The cut breaks 16.8 Sc–Cu (2.73 to 2.95 Å), 14.0 Sc–Sc (3.15 to 3.46 Å), 11.2 Sc–Al (2.88 to 2.96 Å), 8.4 Cu–Al (3.16 Å) and 5.6 Sc–Ir (2.80 Å) bonds per nm², for the two new faces together.", "The slab is bare and stoichiometric. A learned potential (PET-OMat) chose its cut and starting positions, from which r²SCAN relaxed it. A reconstruction may have been missed, and no other thickness was tried.", "The values leave out spin–orbit coupling."], "structure": {"cell": {"a": 4.619, "c": 22.794}, "sites": [["Sc", "6c", 0, 0, 0.1185], ["Sc", "6c", 0, 0, 0.3702], ["Ir", "3a", 0, 0, 0], ["Cu", "6c", 0, 0, 0.241], ["Al", "3b", 0, 0, 0.5]], "relaxed_in": "r²SCAN", "starting_structure": "a calculated one from the Alexandria database", "slab": {"atoms": 48, "thickness_A": 11.8, "surface_cell": {"a": 4.62, "b": 15.43, "gamma": 90.0}}}, "values": {"surface_energy_J_per_m2": 1.6, "work_function_eV": 3.46, "tensile_surface_stress_averaged_over_directions_N_per_m": 1.0, "outer_atoms_move_out_from_slab_middle_A": {"Al": -0.22}}, "ground_state": {"method": "r²SCAN", "program": "dft", "energy_above_hull_meV_per_atom": 14, "magnetic_order": "none"}, "notes_on_the_results": {"notes": ["Another cut of this face gives 1.68 J/m², as the mean of its two sides."]}, "run_times": {"this_property": ["The learned potential PET-OMat, first guess at the structure, which DFT may not use (8 atoms): 7 s on 4 vCPUs (AMD EPYC).", "The learned potential PET-OMat, screening and relaxations of candidate slabs, 4 runs (at most 112 atoms): from 29 s (1 face) to 3.7 min (14 faces) on 16 vCPUs (AMD EPYC), summing to 5.4 min.", "r²SCAN relaxation in a fixed cell, 4 runs (cell with vacuum): from 20 s (16 atoms, 64 k-points, 5 steps) to 2.8 min (48 atoms, 24 k-points, 6 steps) on 16 vCPUs, summing to 4.8 min.", "r²SCAN single point, 5 runs: from 21 s (8 atoms, 1,512 k-points) to 1.9 min (24 atoms, 84 k-points, cell with vacuum) on 16 vCPUs, summing to 6.0 min.", "r²SCAN single point, 3 runs: from 67 s (16 atoms, 144 k-points, cell with vacuum) to 3.1 min (8 atoms, 1,428 k-points) on 4 vCPUs (Intel Xeon), summing to 5.8 min.", "Together these used 4.7 vCPU-hours.", "These runs were for 4 cuts of its faces together."]}}